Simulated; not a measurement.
{"formula": "Sc2Cu4Ga3Al", "space_group": "P-4m2", "property": "Bader charges", "method": {"name": "r²SCAN, with Bader's analysis of the density", "program": "our DFT code", "known_error": "In our tests on over 100 crystals, our DFT code's and VASP's mean charges of an element differed by 0.01 e in the median, and by about 0.3 e at most, in perchlorates, where our DFT code's match a calculation with all the electrons."}, "notes": ["Sites are numbered by element in the order of the structure's list, and are given only where an element's atoms differ by 0.05 e or more.", "A Bader charge is not an oxidation state: in a salt it's usually smaller, and in an alloy it also counts how the atoms share the space.", "Our own script averages the atoms' charges, and gives any maximum of the density on a bond between two like atoms of a non-metal or metalloid to those atoms.", "Electrons between the atoms, as in an electride, count as an atom's unless the density has a maximum there."], "values": {"mean_charges_e": {"Sc": 1.6, "Cu": -0.89, "Ga": -0.38, "Al": 1.48}, "charges_of_unlike_sites_e": {"Cu1": -0.35, "Cu2": -0.35, "Cu3": -1.42}, "mean_basin_volumes_Å3": {"Sc": 12.2, "Cu": 17.5, "Ga": 17.7, "Al": 8.9}}, "structure": {"cell": {"a": 3.875, "c": 10.43}, "sites": [["Sc", "2g", 0, 0.5, 0.2504], ["Cu", "1a", 0, 0, 0], ["Cu", "1b", 0.5, 0.5, 0], ["Cu", "2g", 0, 0.5, 0.6411], ["Ga", "1c", 0.5, 0.5, 0.5], ["Ga", "2g", 0, 0.5, 0.8622], ["Al", "1d", 0, 0, 0.5]], "relaxed_in": "r²SCAN", "starting_structure": "a calculated one from the Alexandria database"}, "ground_state": {"method": "r²SCAN", "program": "our DFT code", "energy_above_hull_meV_per_atom": 80, "magnetic_order": "none"}, "run_times": {"this_property": ["Our DFT code, r²SCAN single point with Bader charges (10 atoms, 588 k-points): 56 s on 4 vCPUs (AMD EPYC)."]}}